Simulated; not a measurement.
{"formula": "Ni2TiAl", "space_group": "Fm-3m", "property": "relaxed structure and ground state", "method": {"name": "OFR2", "program": "VASP 6.6.1", "in_general": "The crystal is relaxed with density functional theory in VASP, a plane-wave PAW code, using OFR2, a meta-GGA functional that takes the density's Laplacian in place of the orbitals' kinetic energy, with spin. DFT starts from a learned potential's guess (PET-MAD or PET-OMat) where that lies near the starting structure, and from the starting structure too where the guess goes far. A few collinear magnetic orders are tried wherever a moment survives, and the relaxation keeps the starting symmetry unless such an order lowers it. All this is at 0 K, for perfectly ordered crystals, without zero-point energy, spin–orbit coupling, a Hubbard U or long-range dispersion forces. VASP gives the energies, forces and stresses, and our own optimiser moves the atoms and the cell, with the stress corrected for the finite cutoff. In our tests 14 of 17 magnets with up to four atoms gave a result, for 4 to 38 core-hours each, and most larger ones hadn't after three hours on 16 CPUs. Its stress missed its energy's slope by enough to move the volumes of elemental H, Mn and Fe by 4 to 5%, and its forces on Zr were noisy by up to 0.08 eV/Å. Two elements that it doesn't take here converged in it to energies that seem too low by over 0.1 eV per atom, and a compound could do the same.", "caveats": ["In our tests this functional took one or more elements, which it isn't run on, to energies that seem too low by over 0.1 eV per atom. A compound could do the same."]}, "values": {"volume_Å3_per_atom": 12.4, "density_g_per_cm3": 6.44, "formation_energy_eV_per_atom": -0.633, "band_gap_eV": 0.0, "magnetic_order": "none"}, "structure": {"cell": {"a": 5.832}, "sites": [["Ni", "8c", 0.25, 0.25, 0.25], ["Ti", "4a", 0, 0, 0], ["Al", "4b", 0.5, 0.5, 0.5]], "relaxed_in": "OFR2", "starting_structure": "a calculated one from the Materials Project", "before_relaxation": {"space_group": "Fm-3m", "cell": {"a": 5.845}, "sites": [["Ni", "8c", 0.25, 0.25, 0.25], ["Ti", "4a", 0, 0, 0], ["Al", "4b", 0.5, 0.5, 0.5]]}}, "notes_on_the_results": {"notes": ["Relaxed Ni₂TiAl: space group Fm-3m, 4 atoms in the primitive cell, 12.40 Å³ per atom, 6.44 g/cm³", "Neighbours: Ni has 4 Ti at 2.53 Å, 4 Al at 2.53 Å and 6 Ni at 2.92 Å. Ti has 8 Ni at 2.53 Å and 6 Al at 2.92 Å. Al has 8 Ni at 2.53 Å and 6 Ti at 2.92 Å.", "Formation energy: −0.633 eV per atom, from ferromagnetic fcc Ni (space group Fm-3m), hcp Ti (space group P6_3/mmc) and fcc Al (space group Fm-3m).", "Magnetism: no moments. No lower state came from starting with parallel or opposed spins.", "Band gap (OFR2): none, so it is a metal. The density of states at the Fermi level, averaged over about 0.1 eV, is 0.85 per eV per atom."]}, "run_times": {"this_calculation": ["VASP, OFR2 single point, 15 runs (light settings): from 62 s (4 atoms, 8×8×8 k-mesh) to 6.1 min (8 atoms, 256 k-points, spin-polarised) on 4 vCPUs, summing to 50 min.", "The learned potential PET-OMat, finite-difference Hessian to precondition DFT's relaxation, 2 runs (4 atoms): 13 s each on 4 vCPUs.", "VASP, OFR2 relaxation (4 atoms, 7×7×7 k-mesh, 3 steps): 2.2 min on 4 vCPUs (AMD EPYC).", "VASP, OFR2 relaxation (4 atoms, 13×13×13 k-mesh, 3 steps): 3.0 min on 16 vCPUs (AMD EPYC).", "VASP, OFR2 single point with band energies (4 atoms, 1,024 k-points, bands at 96 k-points): 2.8 min on 4 vCPUs (AMD EPYC).", "Together these used 4.5 vCPU-hours."]}}